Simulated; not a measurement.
{"subject": "A step of wet etching: the Si–H bond of Si(SiH₃)₃–H, attacked in water by HF, with 4 further water molecules", "context": "The cluster is a free molecule that stands for one site of silicon, with no lattice to hold it. The etchant is met in dilute HF. Clusters and etchants are crossed systematically, so this needn't be a workable etch, and one step's rate isn't a film's etch rate.", "cluster_smiles": "[SiH3][Si:1]([SiH3])([SiH3])[H:2]", "etchant_smiles": "[FH:3]", "numbered_atoms": "1 is the centre, 2 leaves it, and 3 or an atom like it attacks. Protons on N, O, S and halogens are free to move, so the names are of the starting forms.", "total_charge": 0, "method": {"search": "A learned potential (OrbMol-v2), with a correction for the solvent that we fitted to DFT, searched at random for the complexes, intermediates and saddles, with protons passing directly or by way of the other molecules. It kept only paths on which the named etchant breaks the named bond, though a water may bind the centre too, and which leave the cluster's other bonds whole. So an attack by another of the molecules, on another bond or on a capping group may be faster. Most of that search ran on a quicker network that we taught to copy the potential, which then refined the lowest. All structures are closed shells, so no path by way of radicals, or of the solid's own electrons and holes, was searched.", "structures_and_vibrations": "B3LYP-D4 in PySCF, in a C-PCM continuum of water with SMD's radii (but at least 2 Å for metals), then converged the lowest candidates, followed each saddle downhill to both its ends by relaxations in short steps, and gave the vibrations, by differences of its forces. Its basis is def2-SVP on H to F, and def2-TZVP on heavier atoms without the main groups' f functions, with diffuse functions on N, chalcogens and halogens. Every structure, vibration and energy here is from DFT or beyond. ", "energies": "Final energies are single points by PySCF, in the def2-TZVPD basis with density fitting, in SMD's continuum of water at 25 °C, with SMD18's radii for Br and I and at least 2 Å for each metal. Elements past Kr have def2's scalar-relativistic core potentials, and there is no other relativity, no spin–orbit coupling and no counterpoise correction. The second continuum is C-PCM, with 1.2 times the van der Waals radii (1.32 Å for H, and at least 2.4 Å for metals) and no surface tensions. The values in a vacuum are on the same structures. There most ions with two or more negative charges don't bind their last electrons, which only the basis holds in. CCSD(T) is a composite estimate of its basis limit in a vacuum, with ωB97M-V's solvation energy added: Hartree–Fock in quadruple zeta, MP2's correlation extrapolated from triple and quadruple zeta (both by PySCF), and Psi4's DLPNO-CCSD(T) less its local MP2 in triple zeta, with its normal cut-offs, but for a tight one on pairs and looser ones on triples. The bases are jun-cc-pV(n+d)Z for H, B to F and Al to Cl, cc-pwCVnZ for the d block, and aug-cc-pwCVnZ less its highest diffuse shell for the heavier p block, with core potentials from Cu on. The d block's outer cores and the heavier p block's d shells are correlated, and other cores are frozen. On 14 small reactions of ours, the local approximation was 0.014 eV (0.6% of their mean size) from canonical CCSD(T) on average, and at most 0.04 eV (3%), and bound every complex a little too weakly.", "charges_and_bond_orders": "Charges, Wiberg's bond orders (both in intrinsic atomic orbitals) and frontier levels are ωB97M-V's in SMD. Atoms are numbered by their lines in that point's own structure, and angles are in degrees.", "free_energies": "A free energy adds to each method's energy the zero-point and thermal terms of a rigid rotor and harmonic oscillator, with Grimme's free-rotor entropy for soft modes, at 1 mol/L. Each state is the lowest arrangement that was found for it, with no symmetry number or entropy of conformers, so values are for one bond. Changes of conformer and of hydrogen bonds, the moves of protons away from an intermediate's centre or within the reactants' and products' complexes, and a metal's uptake of water are all taken to be fast.", "barriers_and_rates": "The barrier is the largest rise in free energy along the path, from the separate reactants, their complex, or any intermediate that is reached before that rise's top. B3LYP-D4, with estimated thermal terms, judges which minima off the path are so reached. But where such a minimum seemed deep enough to raise the barrier, and its way in lay within about 30 kJ/mol of that top, ωB97M-V at 25 °C settles it for all methods. Every method's barrier is along the path that is lowest by ωB97M-V, which needn't be its own lowest. Rates are Eyring's, with no tunnelling or recrossing. The continuum is that of pure water at 25 °C at every temperature, which is a rough stand-in for a hot or concentrated bath, and its own entropy is counted in the energy. Bringing molecules together costs a gas's entropy here, so a barrier from the separate reactants probably grows too fast with temperature, by roughly 15 kJ/mol in 100 K, and these rates give no reliable activation energy."}, "known_errors": "These calculations missed their check against measurements, in every method. On 31 measured rates of molecules in water, ωB97M-V's barriers are 13 kJ/mol (17%) off on average, which is over a hundredfold in rate. It orders 49 of 53 clearly different pairs of molecules' rates rightly, but its differences are about as far off as the measured ones are large. Against 19 etch rates of Si, Ge and their compounds, each taken as one site's barrier, it's 27 kJ/mol (30%) off, and orders only 16 of 21 clear pairs rightly, so it doesn't predict selectivities. Its 22 activation energies are 30 kJ/mol (51%) too low on average. No molecule tested an oxidation, fluoride's attack on Si, or any bond of Si or Ge but Si–O, and nothing tested HfO₂, ZrO₂, a low-k film or any III–V compound but AlN. For Si–Si and Si–H bonds, ωB97M-V's barriers are 4 kJ/mol (5%) off on average against five etch rates of silicon, in baths with no oxidant. In our own tests, three new searches in place of the one, with an earlier and less thorough way of following them up, moved 102 barriers by 4 kJ/mol (6%) on average, 13 of them by over 10, and by at most 26. Converging and vibrating the structures again in a triple-zeta basis on every atom moved 21 smaller cases' barriers by 1.2 kJ/mol (1.4%) on average, and by at most 4. The forces leave out the grid's response. Adding it, on a finer grid, moved 34 structures' free energies by 0.3 kJ/mol on average (0.4% of a typical barrier), and by at most 3.", "separate_reactants": {"about": "The zero of every level is the cluster alone at 1 mol/L, and the etchant together with its waters at 1 mol/L, each in the continuum.", "cluster": {"centre": "Si2", "centre's_charge": -0.0, "centre's_neighbours": [{"atoms": "Si2–H8", "group": "H, which leaves", "length_ang": 1.491, "bond_order": 0.96, "charge": -0.09}, {"atoms": "Si2–Si1", "group": "SiH₃", "length_ang": 2.346, "bond_order": 1.0, "charge": 0.41, "angle_from_the_leaving_atom": 109}, {"atoms": "Si2–Si3", "group": "SiH₃", "length_ang": 2.346, "bond_order": 1.0, "charge": 0.41, "angle_from_the_leaving_atom": 109}, {"atoms": "Si2–Si4", "group": "SiH₃", "length_ang": 2.346, "bond_order": 1.0, "charge": 0.41, "angle_from_the_leaving_atom": 109}], "highest_filled_eV": -9.767, "lowest_empty_eV": 1.078}, "etchant_with_its_waters": {"molecules": "HF + 4 H₂O", "highest_filled_eV": -11.544, "imaginary_modes_counted_as_real_per_cm": ["13i"]}}, "mechanism": "associative: the centre takes a new group, and the bond breaks afterwards", "lowest_path_found": [{"point": "the reactants' complex", "molecules": "Si₄H₁₀ + HF + 4 H₂O", "free_energy_at_25_C_kJ_per_mol": {"ωB97M-V": 29.5, "PBE0-D3(BJ)": 29.4, "r²SCAN-D4": 29.2, "LC-ωPBE-D3(BJ)": 28.5, "CCSD(T)": 32.8, "ωB97M-V in C-PCM": 35.6}, "energy_without_thermal_terms_by_ωB97M-V_kJ_per_mol": -21.8, "centre": "Si2", "centre's_charge": -0.01, "centre's_neighbours": [{"atoms": "Si2–H5", "group": "H, which leaves", "length_ang": 1.485, "bond_order": 0.96, "charge": -0.09}, {"atoms": "Si2–Si1", "group": "SiH₃", "length_ang": 2.346, "bond_order": 1.0, "charge": 0.41, "angle_from_the_leaving_atom": 109}, {"atoms": "Si2–Si3", "group": "SiH₃", "length_ang": 2.346, "bond_order": 1.0, "charge": 0.41, "angle_from_the_leaving_atom": 109}, {"atoms": "Si2–Si4", "group": "SiH₃", "length_ang": 2.346, "bond_order": 1.0, "charge": 0.41, "angle_from_the_leaving_atom": 110}]}, {"point": "saddle 1", "what": "Between the two ends of its descents, Si2–F6 forms, H20 moves from O9 to O10 and H26 moves from F6 to O9.", "unstable_mode_per_cm": "15, which isn't imaginary", "that_mode_mostly_changes": ["Si2–F6"], "free_energy_at_25_C_kJ_per_mol": {"ωB97M-V": 85.2, "PBE0-D3(BJ)": 89.0, "r²SCAN-D4": 85.7, "LC-ωPBE-D3(BJ)": 90.3, "CCSD(T)": 103.8, "ωB97M-V in C-PCM": 102.4}, "energy_without_thermal_terms_by_ωB97M-V_kJ_per_mol": 26.0, "centre": "Si2", "centre's_charge": 0.3, "centre's_neighbours": [{"atoms": "Si2–H5", "group": "H, which leaves", "length_ang": 1.491, "bond_order": 0.91, "charge": -0.14}, {"atoms": "Si2–Si1", "group": "SiH₃", "length_ang": 2.342, "bond_order": 0.98, "charge": 0.35, "angle_from_the_leaving_atom": 117}, {"atoms": "Si2–Si3", "group": "SiH₃", "length_ang": 2.349, "bond_order": 0.96, "charge": 0.36, "angle_from_the_leaving_atom": 118}, {"atoms": "Si2–Si4", "group": "SiH₃", "length_ang": 2.446, "bond_order": 0.84, "charge": 0.21, "angle_from_the_leaving_atom": 93}, {"atoms": "Si2–F6", "group": "F", "length_ang": 1.988, "bond_order": 0.22, "charge": -0.69, "hydrogen_bonds_accepted": 1, "angle_from_the_leaving_atom": 84}], "other_changing_bonds": [{"atoms": "F6–H26", "length_ang": 1.562, "bond_order": 0.14}, {"atoms": "O9–H20", "length_ang": 1.475, "bond_order": 0.22}, {"atoms": "O10–H20", "length_ang": 1.047, "bond_order": 0.61}]}, {"point": "intermediate 1", "what": "an adduct", "molecules": "Si₄H₁₀F⁻ + H₃O⁺ + 3 H₂O", "free_energy_at_25_C_kJ_per_mol": {"ωB97M-V": 81.4, "PBE0-D3(BJ)": 83.5, "r²SCAN-D4": 82.0, "LC-ωPBE-D3(BJ)": 88.1, "CCSD(T)": 98.8, "ωB97M-V in C-PCM": 99.2}, "energy_without_thermal_terms_by_ωB97M-V_kJ_per_mol": 24.3, "centre": "Si2", "centre's_charge": 0.34, "centre's_neighbours": [{"atoms": "Si2–H5", "group": "H, which leaves", "length_ang": 1.492, "bond_order": 0.91, "charge": -0.14}, {"atoms": "Si2–Si1", "group": "SiH₃", "length_ang": 2.344, "bond_order": 0.97, "charge": 0.35, "angle_from_the_leaving_atom": 119}, {"atoms": "Si2–Si3", "group": "SiH₃", "length_ang": 2.344, "bond_order": 0.97, "charge": 0.36, "angle_from_the_leaving_atom": 119}, {"atoms": "Si2–Si4", "group": "SiH₃", "length_ang": 2.468, "bond_order": 0.82, "charge": 0.19, "angle_from_the_leaving_atom": 91}, {"atoms": "Si2–F6", "group": "F", "length_ang": 1.927, "bond_order": 0.25, "charge": -0.68, "hydrogen_bonds_accepted": 1, "angle_from_the_leaving_atom": 86}], "imaginary_modes_counted_as_real_per_cm": ["47i"]}, {"point": "saddle 2", "what": "Between the two ends of its descents, Si2–H5 breaks and H21 moves from O7 to H5.", "unstable_mode_per_cm": "792i", "that_mode_mostly_changes": ["H5–H21", "O7–H21"], "free_energy_at_25_C_kJ_per_mol": {"ωB97M-V": 92.5, "PBE0-D3(BJ)": 87.4, "r²SCAN-D4": 79.6, "LC-ωPBE-D3(BJ)": 96.9, "CCSD(T)": 106.6, "ωB97M-V in C-PCM": 103.3}, "energy_without_thermal_terms_by_ωB97M-V_kJ_per_mol": 41.6, "centre": "Si2", "centre's_charge": 0.45, "centre's_neighbours": [{"atoms": "Si2–H5", "group": "H, which leaves", "length_ang": 1.866, "bond_order": 0.33, "charge": -0.31}, {"atoms": "Si2–Si1", "group": "SiH₃", "length_ang": 2.338, "bond_order": 0.97, "charge": 0.38, "angle_from_the_leaving_atom": 79}, {"atoms": "Si2–Si3", "group": "SiH₃", "length_ang": 2.339, "bond_order": 0.97, "charge": 0.37, "angle_from_the_leaving_atom": 79}, {"atoms": "Si2–Si4", "group": "SiH₃", "length_ang": 2.336, "bond_order": 0.97, "charge": 0.38, "angle_from_the_leaving_atom": 77}, {"atoms": "Si2–F6", "group": "F", "length_ang": 1.721, "bond_order": 0.44, "charge": -0.66, "hydrogen_bonds_accepted": 0, "angle_from_the_leaving_atom": 179}], "other_changing_bonds": [{"atoms": "H5–H21", "length_ang": 1.079, "bond_order": 0.34}, {"atoms": "O7–H21", "length_ang": 1.155, "bond_order": 0.49}]}, {"point": "the products' complex", "molecules": "Si₄H₉F + H₂ + 4 H₂O", "free_energy_at_25_C_kJ_per_mol": {"ωB97M-V": -22.0, "PBE0-D3(BJ)": -1.7, "r²SCAN-D4": -13.7, "LC-ωPBE-D3(BJ)": -12.5, "CCSD(T)": -14.9, "ωB97M-V in C-PCM": -19.3}, "energy_without_thermal_terms_by_ωB97M-V_kJ_per_mol": -61.7, "centre": "Si2", "centre's_charge": 0.54, "centre's_neighbours": [{"atoms": "Si2–H5", "group": "H₂, which leaves", "length_ang": 3.627, "bond_order": 0, "charge": 0.0}, {"atoms": "Si2–Si1", "group": "SiH₃", "length_ang": 2.357, "bond_order": 0.97, "charge": 0.39}, {"atoms": "Si2–Si3", "group": "SiH₃", "length_ang": 2.353, "bond_order": 0.97, "charge": 0.38}, {"atoms": "Si2–Si4", "group": "SiH₃", "length_ang": 2.352, "bond_order": 0.97, "charge": 0.38}, {"atoms": "Si2–F6", "group": "F", "length_ang": 1.672, "bond_order": 0.55, "charge": -0.61, "hydrogen_bonds_accepted": 0}]}], "barrier": {"at_25_C_kJ_per_mol": {"ωB97M-V": 92.5, "PBE0-D3(BJ)": 89.0, "r²SCAN-D4": 85.7, "LC-ωPBE-D3(BJ)": 96.9, "CCSD(T)": 106.6, "ωB97M-V in C-PCM": 103.3}, "range_over_the_methods_kJ_per_mol": 20.9, "that_range_as_percent_of_ωB97M-V's_barrier": 23, "by_ωB97M-V_it_runs": "from the separate reactants to saddle 2", "its_parts_by_ωB97M-V_kJ_per_mol": {"energy_in_a_vacuum": 85.2, "the_continuum": -43.6, "zero_point_energy": -2.5, "thermal_enthalpy": 0.6, "minus_T_times_entropy": 52.7}, "the_same_rise_by_the_structures'_B3LYP-D4_kJ_per_mol": 107.1}, "rates": [{"celsius": 25, "barrier_by_ωB97M-V_kJ_per_mol": 92.5, "log10_of_the_rate_per_second_with_1_mol_per_L_of_etchant": {"ωB97M-V": -3.4, "PBE0-D3(BJ)": -2.8, "r²SCAN-D4": -2.2, "LC-ωPBE-D3(BJ)": -4.2, "CCSD(T)": -5.9, "ωB97M-V in C-PCM": -5.3}, "log10_of_the_dilute_rate_constant_from_the_separate_reactants_by_ωB97M-V_L_per_mol_s": -3.4}, {"celsius": 80, "barrier_by_ωB97M-V_kJ_per_mol": 102.3, "log10_of_the_rate_per_second_with_1_mol_per_L_of_etchant": {"ωB97M-V": -2.3, "PBE0-D3(BJ)": -1.8, "r²SCAN-D4": -1.3, "LC-ωPBE-D3(BJ)": -2.9, "CCSD(T)": -4.4, "ωB97M-V in C-PCM": -3.9}}], "another_path": {"mechanism": "direct: no adduct of the new group was found to lie on the path", "points": ["the reactants' complex", {"point": "saddle 3", "what": "Between the two ends of its descents, Si2–F6 forms, Si2–H5 breaks, H20 moves from F6 to O7, H24 moves from O8 to O10, H25 moves from O9 to O8, H26 moves from O7 to O9 and H28 moves from O10 to H5.", "unstable_mode_per_cm": "818i", "that_mode_mostly_changes": ["H5–H28", "O10–H28", "Si2–H5"], "free_energy_at_25_C_kJ_per_mol": {"ωB97M-V": 99.2, "PBE0-D3(BJ)": 97.9, "r²SCAN-D4": 87.2, "LC-ωPBE-D3(BJ)": 102.5, "CCSD(T)": 116.4, "ωB97M-V in C-PCM": 110.9}, "energy_without_thermal_terms_by_ωB97M-V_kJ_per_mol": 48.5, "centre": "Si2", "centre's_charge": 0.37, "centre's_neighbours": [{"atoms": "Si2–H5", "group": "H, which leaves", "length_ang": 1.798, "bond_order": 0.41, "charge": -0.29}, {"atoms": "Si2–Si1", "group": "SiH₃", "length_ang": 2.351, "bond_order": 0.96, "charge": 0.38, "angle_from_the_leaving_atom": 89}, {"atoms": "Si2–Si3", "group": "SiH₃", "length_ang": 2.34, "bond_order": 0.97, "charge": 0.4, "angle_from_the_leaving_atom": 80}, {"atoms": "Si2–Si4", "group": "SiH₃", "length_ang": 2.344, "bond_order": 0.97, "charge": 0.38, "angle_from_the_leaving_atom": 83}, {"atoms": "Si2–F6", "group": "F", "length_ang": 1.786, "bond_order": 0.37, "charge": -0.64, "hydrogen_bonds_accepted": 1, "angle_from_the_leaving_atom": 179}], "other_changing_bonds": [{"atoms": "H5–H28", "length_ang": 1.109, "bond_order": 0.3}, {"atoms": "O8–H24", "length_ang": 1.494, "bond_order": 0.21}, {"atoms": "O10–H24", "length_ang": 1.042, "bond_order": 0.62}, {"atoms": "O10–H28", "length_ang": 1.137, "bond_order": 0.51}]}, "the products' complex"], "barrier_at_25_C_kJ_per_mol": {"ωB97M-V": 99.2, "PBE0-D3(BJ)": 97.9, "r²SCAN-D4": 87.2, "LC-ωPBE-D3(BJ)": 102.5, "CCSD(T)": 116.4, "ωB97M-V in C-PCM": 110.9}}, "net_reaction": {"about": "That bond's reaction with the neutral reagent, between separate molecules in the continuum with no explicit water, each at 1 mol/L but for water, which is pure. Against eight measured equilibria, ωB97M-V's net reactions are 28 kJ/mol (109%) too favourable for the four in which HF replaces a borate's OH, and 6 (47%) off on average for the rest. Against the NBS tables (Wagman et al., J. Phys. Chem. Ref. Data 11, Suppl. 2, 1982), ωB97M-V in SMD hydrates a lone HF 14 kJ/mol (43%) too weakly, and a water 4 kJ/mol (16%) too strongly, which by itself makes the side with HF too high.", "smiles": "F + [SiH3][SiH]([SiH3])[SiH3] >> F[Si]([SiH3])([SiH3])[SiH3] + [H][H]", "free_energy_at_25_C_kJ_per_mol": {"ωB97M-V": -65.8, "PBE0-D3(BJ)": -56.1, "r²SCAN-D4": -70.6, "LC-ωPBE-D3(BJ)": -60.0, "CCSD(T)": -62.2, "ωB97M-V in C-PCM": -70.2}, "energy_without_thermal_terms_by_ωB97M-V_kJ_per_mol": -60.6}, "starts_in_the_search": 9918, "doubts": ["Some of these results are doubtful; see the notes after them."], "series": ["Si–H, with H or SiH₃ on the centre, in which what changes is the number of SiH₃ groups on the centre", "Si–H, with OH or SiH₃ on the centre, in which what changes is the number of SiH₃ groups on the centre", "Si–H, with F or SiH₃ on the centre, in which what changes is the number of SiH₃ groups on the centre", "Si–H, with SiH₃ or GeH₃ on the centre, in which what changes is the number of GeH₃ groups on the centre", "M–H with three M′H₃ groups, in which what changes is the elements M and M′", "Si–H, with SiH₃ or OSiH₃ on the centre, in which what changes is the number of OSiH₃ groups on the centre", "Si(SiH₃)₃–H with each etchant"], "structures_ang": {"the separate cluster": ["Si -0.854 -2.035 -0.219", "Si -0.554 0.232 0.304", "Si -0.176 1.452 -1.663", "Si 1.281 0.477 1.745", "H 0.366 -2.557 -0.890", "H -1.093 -2.835 1.012", "H -2.010 -2.222 -1.136", "H -1.780 0.748 0.977", "H 1.048 0.942 -2.337", "H 0.017 2.896 -1.365", "H -1.322 1.314 -2.602", "H 1.491 1.907 2.096", "H 1.077 -0.292 3.001", "H 2.510 -0.028 1.078"], "the reactants' complex": ["Si -1.100 -1.431 -3.012", "Si -0.986 -0.553 -0.839", "Si -2.658 1.066 -0.547", "Si -1.288 -2.282 0.716", "H 0.346 0.075 -0.643", "F 2.752 1.875 -0.857", "O 3.136 -0.418 -0.249", "O 0.159 1.128 2.515", "O 0.574 2.903 0.469", "O 1.907 -0.893 2.044", "H -0.916 -0.362 -4.029", "H -2.428 -2.063 -3.233", "H -0.050 -2.463 -3.223", "H -3.989 0.463 -0.825", "H -2.661 1.579 0.848", "H -2.462 2.213 -1.473", "H -1.356 -1.755 2.104", "H -2.568 -2.982 0.423", "H -0.185 -3.276 0.636", "H 2.521 -0.898 2.793", "H 2.906 0.884 -0.605", "H 2.729 -1.008 -0.903", "H 0.264 1.782 1.779", "H -0.766 0.842 2.473", "H 0.835 3.776 0.798", "H 1.357 2.574 -0.023", "H 1.259 -0.166 2.239", "H 2.670 -0.612 0.620"], "saddle 1": ["Si -0.193 -0.226 -1.895", "Si 0.137 -2.012 -0.417", "Si 0.626 -1.726 1.863", "Si 2.491 -2.226 -1.043", "H -0.208 -3.378 -0.903", "F -1.773 -1.932 0.127", "O -1.696 3.477 -1.029", "O 1.482 1.740 1.055", "O -2.674 0.210 1.215", "O -1.082 2.160 1.116", "H 0.851 0.818 -1.686", "H -0.020 -0.712 -3.295", "H -1.513 0.464 -1.837", "H 0.539 -3.049 2.548", "H 2.014 -1.227 2.087", "H -0.289 -0.804 2.589", "H 2.758 -2.559 -2.483", "H 3.313 -0.996 -0.790", "H 3.211 -3.304 -0.284", "H -1.701 1.316 1.142", "H -1.766 2.859 -1.776", "H -1.014 4.114 -1.296", "H 1.821 1.249 0.289", "H 1.897 1.326 1.829", "H -3.480 0.457 0.737", "H -2.340 -0.628 0.775", "H -1.292 2.681 0.266", "H -0.100 1.907 1.097"], "intermediate 1": ["Si -0.224 -0.254 -1.881", "Si 0.013 -2.034 -0.374", "Si 0.817 -1.741 1.809", "Si 2.293 -2.493 -1.200", "H -0.440 -3.392 -0.791", "F -1.797 -1.769 0.235", "O -1.713 3.533 -1.121", "O 1.587 1.884 0.758", "O -2.444 0.408 1.479", "O -0.937 2.391 1.069", "H 0.978 0.628 -1.855", "H -0.307 -0.795 -3.270", "H -1.414 0.624 -1.692", "H 1.375 -3.027 2.318", "H 1.956 -0.775 1.819", "H -0.160 -1.258 2.825", "H 2.933 -3.704 -0.584", "H 2.360 -2.771 -2.675", "H 3.309 -1.406 -0.995", "H -1.516 1.540 1.231", "H -2.515 4.068 -1.011", "H -1.954 2.847 -1.766", "H 1.772 1.668 -0.172", "H 1.888 1.103 1.254", "H -2.453 0.182 2.422", "H -2.194 -0.434 1.004", "H -1.256 2.840 0.212", "H 0.043 2.140 0.949"], "saddle 2": ["Si 1.757 2.447 -0.312", "Si 0.241 1.520 -1.832", "Si -1.759 0.731 -0.911", "Si 1.161 0.233 -3.550", "H 0.852 -0.003 -0.945", "F -0.300 2.915 -2.683", "O 1.158 -1.485 0.698", "O -1.060 -2.877 0.854", "O -1.953 -1.123 2.815", "O 0.662 -0.190 2.923", "H 3.108 1.846 -0.485", "H 1.916 3.927 -0.430", "H 1.322 2.170 1.086", "H -1.671 0.697 0.575", "H -2.039 -0.656 -1.373", "H -2.951 1.559 -1.259", "H 2.602 -0.035 -3.284", "H 1.077 0.859 -4.904", "H 0.469 -1.084 -3.637", "H 0.676 0.766 2.755", "H 1.004 -0.723 -0.155", "H 0.345 -2.089 0.689", "H -2.550 -0.467 2.418", "H -1.472 -2.355 1.583", "H 1.053 -0.952 1.555", "H -2.408 -1.429 3.616", "H -0.949 -3.773 1.209", "H -0.293 -0.429 2.987"], "the products' complex": ["Si -0.392 -1.265 1.826", "Si -1.815 -0.018 0.419", "Si -1.940 -0.865 -1.773", "Si -1.491 2.306 0.563", "H -3.914 1.943 -1.794", "F -3.338 -0.279 1.058", "O 0.676 0.431 -0.703", "O 3.809 -1.181 0.829", "O 2.113 -1.881 -1.222", "O 2.641 1.295 0.929", "H 0.238 -2.393 1.094", "H -1.194 -1.830 2.946", "H 0.681 -0.419 2.406", "H -1.554 0.167 -2.769", "H -1.043 -2.038 -1.939", "H -3.331 -1.302 -2.069", "H -2.691 2.952 1.163", "H -1.266 2.904 -0.778", "H -0.321 2.623 1.424", "H 1.524 -1.097 -1.108", "H 2.281 1.427 1.819", "H 0.668 0.997 -1.491", "H 3.262 -1.519 0.076", "H 3.132 0.436 0.973", "H 4.722 -1.189 0.504", "H 1.563 -2.641 -0.977", "H 1.370 0.824 -0.107", "H -4.390 1.613 -1.300"], "saddle 3": ["Si -0.721 -1.464 -1.400", "Si -1.306 -0.024 0.364", "Si -3.543 0.661 0.380", "Si 0.132 1.304 1.653", "H -1.214 1.369 -0.769", "F -1.421 -1.389 1.510", "O 1.068 -2.417 2.010", "O 2.440 0.473 -1.733", "O 2.873 -0.965 0.512", "O 0.509 2.089 -2.016", "H -1.857 -2.404 -1.627", "H -0.455 -0.770 -2.687", "H 0.466 -2.300 -1.075", "H -4.122 0.563 -0.990", "H -4.419 -0.139 1.285", "H -3.647 2.085 0.805", "H -0.576 2.575 1.974", "H 0.537 0.680 2.944", "H 1.372 1.671 0.922", "H 0.144 -2.105 1.909", "H 3.585 -1.597 0.330", "H 1.271 -2.295 2.950", "H 2.445 -0.166 -2.463", "H 1.305 1.432 -1.873", "H 2.522 -0.068 -0.901", "H 2.200 -1.479 1.023", "H 0.774 2.954 -1.655", "H -0.363 1.725 -1.383"]}, "notes_on_the_results": {"doubts": ["For saddle 1: the surface is so flat that the vibrations don't confirm it as a saddle."]}, "run_times": ["search by a learned potential (OrbMol-v2) plus a model of solvation (28 atoms): 538 s on 32 vCPUs (AMD EPYC).", "convergence of saddles, with the descents to their ends, by B3LYP-D4 in C-PCM water, in PySCF, 3 runs (28 atoms): 586 to 815 s each on 8 vCPUs (AMD EPYC).", "relaxation of the lowest candidates by B3LYP-D4 in C-PCM water, in PySCF, 3 runs (28 atoms): 383 to 535 s each on 8 vCPUs (AMD EPYC).", "vibrations by B3LYP-D4 in C-PCM water, in PySCF, 8 runs (14 to 28 atoms): 98 to 1,217 s each on 16 vCPUs (AMD EPYC, Intel Xeon).", "search by a learned potential (OrbMol-v2) plus a model of solvation, 3 runs (14 atoms): 19 to 386 s each on 16 vCPUs (AMD EPYC).", "relaxation of the lowest candidates by B3LYP-D4 in C-PCM water, in PySCF, 5 runs (2 to 14 atoms): 12 to 144 s each on 4 vCPUs (AMD EPYC).", "vibrations by B3LYP-D4 in C-PCM water, in PySCF, 3 runs (2 to 14 atoms): 4 to 233 s each on 4 vCPUs (AMD EPYC).", "search by a learned potential (OrbMol-v2) plus a model of solvation, 2 runs (2 atoms): 11 to 13 s each on 4 vCPUs (AMD EPYC).", "def2-TZVPD single points in PySCF, in four functionals in SMD water, and in ωB97M-V also in C-PCM and a vacuum, 11 runs (2 to 28 atoms): 5 to 1,050 s each on 4 vCPUs (AMD EPYC, Intel Xeon)."]}